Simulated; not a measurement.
{"formula": "Li3CeSe3", "space_group": "R-3", "property": "electric field gradients and quadrupole couplings", "method": {"name": "r²SCAN", "program": "dft", "known_error": "In our tests on 74 crystals, none a known magnet or with a U, 83 quadrupole couplings lay typically 10% from the measured ones, but small ones can be far off, and in four salts with nearly degenerate d orbitals Fe's Mössbauer splittings were mostly 1.6 to 3 times too large."}, "notes": ["The gradients are for atoms at rest. Vzz is the tensor's principal value of largest size. A coupling is the size of eQVzz/h, for the isotope's tabulated quadrupole moment Q (Stone, IAEA, INDC(NDS)-0833, 2021).", "Spin–orbit coupling is left out, which can move the gradients at and beside Ce. In our tests it moved some heavy elements' by next to nothing, and Bi's in Bi₂Se₃ by over half.", "The gradients are those of the magnetic state, whose order, uneven filling of the orbitals or slight distortion can give a site a gradient or an asymmetry that the structure's symmetry forbids. Where it makes a site's atoms differ, the largest is given. An NQR line leaves out the hyperfine field of that order, which would split it.", "The remaining notes are on the crystal's structure and ground state.", "r²SCAN leaves the 4f electron of trivalent Ce at the Fermi level, which can make an insulator a metal. A partly filled 4f shell has several states in r²SCAN, and a calculation can end in one that is up to 0.1 eV per atom above the lowest.", "r²SCAN can choose the wrong magnetic order, or give one to a crystal that really has none."], "caution": "The crystal's structure or ground state is in some doubt; see the notes after the results.", "values": {"sites": {"Li": {"Vzz_1e21_V_per_m2": -0.03, "asymmetry": 0.24, "Vzz_axis": "at 32° to its shortest bond (to Se)", "isotope": "7Li", "quadrupole_coupling_size_MHz": 0.029, "highest_NQR_line_MHz": 0.014}, "Ce": {"Vzz_1e21_V_per_m2": null}, "Se": {"Vzz_1e21_V_per_m2": 2.93, "asymmetry": 0.27}}}, "structure": {"cell": {"a": 7.437, "c": 20.778}, "sites": [["Li", "18f", 0.0085, 0.3102, 0.1228], ["Ce", "6c", 0, 0, 0.3337], ["Se", "18f", 0.0034, 0.3598, 0.9145]], "relaxed_in": "r²SCAN", "starting_structure": "a calculated one from the Alexandria database"}, "ground_state": {"method": "r²SCAN", "program": "dft", "energy_above_hull_meV_per_atom": 7, "magnetic_order": "antiferromagnetic"}, "notes_on_the_results": {"notes": ["In 10²¹ V/m², Vzz comes out as −1.73 (asymmetry 0.00) at Ce. That isn't given as a value, since the f shell may be partly filled, and this calculation can't be relied on for which of its orbitals are filled.", "The remaining notes are on the crystal's structure and ground state.", "Beside the open 4f shell of trivalent Ce, the gap in r²SCAN usually opens at the 4f levels, and one of this size was typically a third of HSE06's in our tests."]}, "run_times": {"this_property": ["r²SCAN single point with electric field gradients (14 atoms, 5×5×5 k-mesh, spin-polarised): 70 s on 16 vCPUs (Intel Xeon)."]}}